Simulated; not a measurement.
{"formula": "Ag5BiSe4", "space_group": "Immm", "property": "effective masses", "method": {"name": "r²SCAN without spin–orbit coupling or phonons, as the bare bands' conductivity masses, averaged over each edge's carriers at 300 K", "program": "The DFT code and BoltzTraP2 26.3.1"}, "notes": ["A carrier's mass is the harmonic mean over directions.", "The distance to the next band is the least at one k-point, among the states within 0.1 eV of the edge.", "Spin–orbit coupling on its heavy atoms can change the masses markedly.", "Coordinates of k are in the reciprocal axes of the conventional cell.", "The remaining notes are on the crystal's structure and ground state.", "The ground state's two gaps alone don't show whether spin–orbit coupling has inverted the bands.", "r²SCAN puts Cu's and Ag's filled d levels too high, so such a compound's gap is typically 0.6 to 1.1 eV too narrow, and can close.", "With spin–orbit coupling a gap in r²SCAN is usually too narrow, unless the bands are inverted, so it needn't be nearer the real one than the gap without."], "caution": "Some of these results are doubtful; see the notes after them.", "values": {"electron_mass_mₑ": 0.25, "electron_masses_by_direction_mₑ": {"along a": 0.13, "along b": 0.25, "along c": 38}, "electron_density_of_states_mass_mₑ": 0.89, "effective_density_of_conduction_states_at_300_K_per_cm3": 2.1e+19, "conduction_bottom_at": "near k = (0, 0.5, 0)", "distance_to_the_next_conduction_band_eV": 1.1, "hole_mass_mₑ": 0.38, "hole_masses_by_direction_mₑ": {"along a": 0.14, "along b": 1.0, "along c": 20}, "hole_density_of_states_mass_mₑ": 1.7, "effective_density_of_valence_states_at_300_K_per_cm3": 5.7e+19, "valence_top_at": "zone-boundary point k = (0, 0, 1)", "distance_to_the_next_valence_band_eV": 0.4}, "structure": {"cell": {"a": 4.201, "b": 7.877, "c": 14.609}, "sites": [["Ag", "2a", 0, 0, 0], ["Ag", "8l", 0, 0.2338, 0.3161], ["Bi", "2d", 0.5, 0, 0.5], ["Se", "4h", 0, 0.2701, 0.5], ["Se", "4j", 0.5, 0, 0.2974]], "relaxed_in": "r²SCAN", "starting_structure": "a calculated one from the Alexandria database"}, "ground_state": {"method": "r²SCAN", "program": "dft", "energy_above_hull_meV_per_atom": 65, "magnetic_order": "none"}, "notes_on_the_results": {"notes": ["HSE06 puts the valence top near k = (0, 0.08, 0.14), so the holes' masses may differ from these.", "Spin–orbit coupling may invert these bands, which would make these masses false.", "The gap of these bands, 0.23 eV, is well under HSE06's with spin–orbit coupling, 0.43, so a light band's mass is probably too light."], "on_the_method": {"known_error": "These bands' gap is far from HSE06's, which our tests don't cover, and a light band's mass can then be off by a factor of two or more."}}, "run_times": {"this_property": ["r²SCAN single point with band energies (10 atoms, 120 k-points, bands at 51 k-points): 17 s on 4 vCPUs (AMD EPYC).", "r²SCAN single point with band energies, 5 runs (10 atoms, 120 k-points): from 17 s (bands at 239 k-points) to 26 s (bands at 253 k-points) on 16 vCPUs, summing to 1.7 min.", "BoltzTraP2, band interpolation and Boltzmann transport (10 atoms, 3 bands, 765 irreducible k-points): 30 s on 4 vCPUs (AMD EPYC).", "Together these used 30 vCPU-minutes."]}}